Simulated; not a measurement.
{"pair": "Re–Os", "atomic_numbers": [75, 76], "series": ["Short-range repulsion between Re and another atom", "Short-range repulsion between Os and another atom"], "about": "The energy of two neutral atoms as they're pushed together, over that of the separate atoms in the same method. It sets how an ion scatters and slows in plasma etching, sputtering and implantation. Each value is that of the lowest electronic state found with the nuclei at rest. A real collision can be too fast to stay in that state, and can eject electrons, and in a solid the neighbours change the last few eV.", "method": "All-electron calculations in PySCF, spin-unrestricted, with scalar relativity (spin-free X2C), Gaussian nuclei, density fitting and no spin–orbit coupling. The basis is Dyall's uncontracted all-electron triple-zeta one, to which we added even-tempered diffuse functions, and d and f functions in its gaps. It has no counterpoise correction. Of the functionals, r²SCAN is the main one, and only ωB97M-V has a term for dispersion.", "search": "At each distance r²SCAN searched the spins and the numbers of filled σ, π, δ and φ orbitals, in the like double-zeta basis, with real orbitals and the symmetry C2v. It moved one electron at a time, tried the neighbouring distances' configurations and orbitals, and tried opposite spins on the two atoms. The other methods ranked up to twelve of its configurations within 2 eV of its lowest, in that basis. Its own lowest few and each of theirs were then run in the triple-zeta basis, where each method gives its lowest. They all start from r²SCAN's orbitals, so they can miss a state that it puts higher or lacks, as where Hartree–Fock would part the two spins further, or slide into another of the same symmetry. No solution's stability was tested, so one may be a saddle point, and too high. For each free atom, up to eight within 2 eV were run in every method. A d-block atom was also run from every high-spin filling of its s and d orbitals, and of their hybrids. Under about 100 eV, Hartree–Fock then made a like search of its own for the pair, and gives the lower of its two results. MP2 and CCSD(T) weren't run on that search's states.", "correlated_methods": "CCSD(T) is unrestricted MP2 in the triple-zeta basis, plus the difference between CCSD(T) and MP2 in the double-zeta one, without its highest empty orbitals. For the pair it's the lowest over the configurations that are lowest in r²SCAN, ωB97M-V or MP2. A run with an amplitude over 0.6 has broken down, and isn't counted, for the pair or for an atom. CCSD(T) also needs the same Hartree–Fock determinant in both bases. So under 100 eV it isn't given where a jump in the difference between their MP2 correlation energies suggests otherwise, as at about 0.2% of points. MP2 and CCSD(T) correlate the outer 15 of the 151 electrons, and are given only at distances where a gap still lies between those and the rest. In MP2 tests of four heavy pairs that freeze shallow shells, that raised the repulsion by up to 4% at 20 to 110 eV, and by up to 16% at a few eV.", "formulas": "ZBL, Kr–C and Molière aren't calculations of this pair. They're the general screened Coulomb formulas that simulators of sputtering and implantation use, with the last two on Firsov's screening length, as in SDTrimSP's manual (Mutzke et al., report IPP 2019-02).", "numerical_checks": "A sample of 89 pairs was searched again, about twice as widely. Atoms with open d shells are the hardest to search, and there is one such atom in 39 of those pairs, and two in 14. Of the sample's 1845 distances, the second search was over 0.05 eV lower at 5 (at worst by 0.08 eV, for Mg–La at 2.2 Å, or 4% of its energy of 2.11 eV), and the first at 4 (at worst by 0.12 eV, for Br–Zr at 2 Å, or 7.1% of its energy of -1.67 eV). At 24 test geometries of 12 pairs, a much finer grid, exact integrals on the same density, and dropping fewer nearly dependent functions each moved r²SCAN's repulsion by at most 0.004 eV, and at most 0.7%.", "lab_check": "This sort of pair hasn't been checked against measurements, which we have only for pairs of noble gases. Pairs of noble gases missed our check against 26 curves of 14 pairs, which were fitted to the scattering of fast beams between 1954 and 1974, and mostly come from one review (Leonas, Sov. Phys. Usp. 15, 266 (1973)). At the middles of those curves, from 0.4 to 78 eV, r²SCAN's closest approach is off by a mean 5.4% (the mark was 5%, the signed mean is +3.7% and the worst 13%), CCSD(T)'s by 5.4% and the ZBL formula's by 9.7%. In its changes between pairs, of a mean 0.61 Å, r²SCAN is off by 21% (the mark was a third), with the right sign in 219 of the 222 over 0.1 Å.", "doubts": ["All the methods lack spin–orbit coupling, which is strong in Os and Re. In rough tests of six pairs with W, Pt, Pb or Bi (smeared r²SCAN without spin, in the double-zeta basis), it raised the repulsion by 8 to 48% at 2 to 5 eV, and moved it by up to 5% near 35 eV, and by at most 0.6% over 200 eV. So the last few eV are probably too low, and the free atom's spin needn't be the real one's.", "Some of these results are doubtful; see the notes after them."], "free_atoms_in_r²SCAN": {"Re": {"spin": 5, "highest_filled_level_eV": -4.91}, "Os": {"spin": 4, "highest_filled_level_eV": -5.02}}, "energies_eV": [{"distance_Å": 0.45, "r²SCAN": 7506.0, "LDA": 7488.0, "PBE0": 7501.1, "ωB97M-V": 7505.5, "Hartree–Fock": 7511.4, "MP2": 7505.9, "CCSD(T)": 7506.9, "ZBL": 8806.4, "Kr–C": 7233.8, "Molière": 9279.9}, {"distance_Å": 0.5, "r²SCAN": 5277.9, "LDA": 5262.5, "PBE0": 5274.8, "ωB97M-V": 5277.8, "Hartree–Fock": 5283.8, "MP2": 5279.4, "CCSD(T)": 5280.0, "ZBL": 6307.1, "Kr–C": 5096.9, "Molière": 6722.3}, {"distance_Å": 0.6, "r²SCAN": 2660.9, "LDA": 2650.8, "PBE0": 2658.4, "ωB97M-V": 2660.6, "Hartree–Fock": 2661.5, "ZBL": 3410.9, "Kr–C": 2669.5, "Molière": 3638.9}, {"distance_Å": 0.7, "r²SCAN": 1447.2, "LDA": 1439.7, "PBE0": 1445.8, "ωB97M-V": 1447.5, "Hartree–Fock": 1449.0, "ZBL": 1945.2, "Kr–C": 1473.7, "Molière": 2028.8}, {"distance_Å": 0.8, "r²SCAN": 821.7, "LDA": 815.7, "PBE0": 821.1, "ωB97M-V": 822.2, "Hartree–Fock": 825.1, "ZBL": 1154.7, "Kr–C": 843.9, "Molière": 1155.1}, {"distance_Å": 0.9, "r²SCAN": 478.4, "LDA": 473.6, "PBE0": 478.2, "ωB97M-V": 479.2, "Hartree–Fock": 482.7, "ZBL": 708.1, "Kr–C": 495.9, "Molière": 668.1}, {"distance_Å": 1.0, "r²SCAN": 283.8, "LDA": 279.8, "PBE0": 283.9, "ωB97M-V": 284.7, "Hartree–Fock": 288.3, "ZBL": 446.4, "Kr–C": 296.9, "Molière": 391.3}, {"distance_Å": 1.1, "r²SCAN": 169.9, "LDA": 166.3, "PBE0": 170.1, "ωB97M-V": 171.0, "Hartree–Fock": 174.8, "MP2": 171.3, "CCSD(T)": 172.7, "ZBL": 288.4, "Kr–C": 180.2, "Molière": 231.5}, {"distance_Å": 1.2, "r²SCAN": 101.3, "LDA": 97.89, "PBE0": 101.5, "ωB97M-V": 102.4, "Hartree–Fock": 107.2, "MP2": 102.1, "CCSD(T)": 103.6, "ZBL": 190.5, "Kr–C": 110.6, "Molière": 138.1}, {"distance_Å": 1.3, "r²SCAN": 58.82, "LDA": 55.59, "PBE0": 59.09, "ωB97M-V": 60.05, "Hartree–Fock": 65.36, "MP2": 59.39, "CCSD(T)": 60.97, "ZBL": 128.3, "Kr–C": 68.39, "Molière": 82.95}, {"distance_Å": 1.4, "r²SCAN": 32.73, "LDA": 29.62, "PBE0": 33.11, "ωB97M-V": 34.1, "Hartree–Fock": 39.82, "MP2": 32.65, "CCSD(T)": 34.66, "ZBL": 88.01, "Kr–C": 42.6, "Molière": 50.13}, {"distance_Å": 1.5, "r²SCAN": 16.8, "LDA": 13.79, "PBE0": 17.3, "ωB97M-V": 18.35, "Hartree–Fock": 24.44, "MP2": 16.14, "CCSD(T)": 18.55, "ZBL": 61.34, "Kr–C": 26.68, "Molière": 30.45}, {"distance_Å": 1.6, "r²SCAN": 7.211, "LDA": 4.283, "PBE0": 7.825, "ωB97M-V": 8.942, "Hartree–Fock": 15.33, "MP2": 5.943, "CCSD(T)": 8.81, "ZBL": 43.36, "Kr–C": 16.79, "Molière": 18.57}, {"distance_Å": 1.8, "r²SCAN": -1.54, "LDA": -4.36, "PBE0": -0.755, "ωB97M-V": 0.503, "Hartree–Fock": 7.064, "MP2": -2.689, "CCSD(T)": -0.117, "ZBL": 22.45, "Kr–C": 6.729, "Molière": 6.992}, {"distance_Å": 2.0, "r²SCAN": -3.651, "LDA": -6.395, "PBE0": -2.744, "ωB97M-V": -1.397, "Hartree–Fock": 3.584, "MP2": -3.717, "CCSD(T)": -2.4, "ZBL": 12.06, "Kr–C": 2.731, "Molière": 2.665}], "closest_approach": {"about": "The turning point of a head-on collision with that energy in the centre-of-mass frame, by interpolating each method's energies.", "values": [{"energy_eV": 1, "distance_Å": {"r²SCAN": 1.71, "LDA": 1.652, "PBE0": 1.729, "ωB97M-V": 1.774, "MP2": 1.675, "CCSD(T)": 1.753, "ZBL": 2.88, "Kr–C": 2.226, "Molière": 2.205}, "formulas'_errors_in_%_of_r²SCAN's_distance": {"ZBL": 68.4, "Kr–C": 30.2, "Molière": 29.0}, "of_the_methods_but_Hartree–Fock": {"spread_in_%_of_r²SCAN's_distance": 7.2, "against_ZBL": "all stop the atoms closer together"}}, {"energy_eV": 3, "distance_Å": {"r²SCAN": 1.667, "LDA": 1.619, "PBE0": 1.68, "ωB97M-V": 1.706, "MP2": 1.642, "CCSD(T)": 1.698, "ZBL": 2.48, "Kr–C": 1.979, "Molière": 1.975}, "formulas'_errors_in_%_of_r²SCAN's_distance": {"ZBL": 48.8, "Kr–C": 18.7, "Molière": 18.5}, "of_the_methods_but_Hartree–Fock": {"spread_in_%_of_r²SCAN's_distance": 5.2, "against_ZBL": "all stop the atoms closer together"}}, {"energy_eV": 10, "distance_Å": {"r²SCAN": 1.565, "LDA": 1.534, "PBE0": 1.572, "ωB97M-V": 1.586, "Hartree–Fock": 1.706, "MP2": 1.553, "CCSD(T)": 1.585, "ZBL": 2.062, "Kr–C": 1.713, "Molière": 1.726}, "formulas'_errors_in_%_of_r²SCAN's_distance": {"ZBL": 31.8, "Kr–C": 9.5, "Molière": 10.3}, "of_the_methods_but_Hartree–Fock": {"spread_in_%_of_r²SCAN's_distance": 3.3, "against_ZBL": "all stop the atoms closer together"}}, {"energy_eV": 30, "distance_Å": {"r²SCAN": 1.414, "LDA": 1.398, "PBE0": 1.416, "ωB97M-V": 1.422, "Hartree–Fock": 1.458, "MP2": 1.413, "CCSD(T)": 1.424, "ZBL": 1.71, "Kr–C": 1.475, "Molière": 1.503}, "formulas'_errors_in_%_of_r²SCAN's_distance": {"ZBL": 21.0, "Kr–C": 4.3, "Molière": 6.3}, "of_the_methods_but_Hartree–Fock": {"spread_in_%_of_r²SCAN's_distance": 1.8, "against_ZBL": "all stop the atoms closer together"}}, {"energy_eV": 100, "distance_Å": {"r²SCAN": 1.202, "LDA": 1.196, "PBE0": 1.203, "ωB97M-V": 1.205, "Hartree–Fock": 1.214, "MP2": 1.204, "CCSD(T)": 1.207, "ZBL": 1.366, "Kr–C": 1.221, "Molière": 1.263}, "formulas'_errors_in_%_of_r²SCAN's_distance": {"ZBL": 13.6, "Kr–C": 1.5, "Molière": 5.1}, "of_the_methods_but_Hartree–Fock": {"spread_in_%_of_r²SCAN's_distance": 0.9, "against_ZBL": "all stop the atoms closer together"}}, {"energy_eV": 300, "distance_Å": {"r²SCAN": 0.989, "LDA": 0.987, "PBE0": 0.989, "ωB97M-V": 0.99, "Hartree–Fock": 0.992, "ZBL": 1.091, "Kr–C": 0.998, "Molière": 1.05}, "formulas'_errors_in_%_of_r²SCAN's_distance": {"ZBL": 10.3, "Kr–C": 0.9, "Molière": 6.2}, "of_the_methods_but_Hartree–Fock": {"spread_in_%_of_r²SCAN's_distance": 0.3, "against_ZBL": "all stop the atoms closer together"}}, {"energy_eV": 1000, "distance_Å": {"r²SCAN": 0.765, "LDA": 0.763, "PBE0": 0.765, "ωB97M-V": 0.765, "Hartree–Fock": 0.765, "ZBL": 0.829, "Kr–C": 0.769, "Molière": 0.826}, "formulas'_errors_in_%_of_r²SCAN's_distance": {"ZBL": 8.4, "Kr–C": 0.6, "Molière": 8.0}, "of_the_methods_but_Hartree–Fock": {"spread_in_%_of_r²SCAN's_distance": 0.2, "against_ZBL": "all stop the atoms closer together"}}, {"energy_eV": 3000, "distance_Å": {"r²SCAN": 0.582, "LDA": 0.581, "PBE0": 0.581, "ωB97M-V": 0.582, "Hartree–Fock": 0.582, "ZBL": 0.622, "Kr–C": 0.581, "Molière": 0.633}, "formulas'_errors_in_%_of_r²SCAN's_distance": {"ZBL": 7.0, "Kr–C": -0.1, "Molière": 8.8}, "of_the_methods_but_Hartree–Fock": {"spread_in_%_of_r²SCAN's_distance": 0.1, "against_ZBL": "all stop the atoms closer together"}}]}, "momentum_transfer_cross_section": {"about": "The classical scattering integral of 1 − cos θ over the impact area, at that energy in the centre-of-mass frame, by our own quadrature. A calculated curve counts only where it's positive, so the pair's attraction is left out. The nuclear stopping is the energy that the moving atom loses to one at rest, integrated over the impact area, and so is that area times half its loss in a head-on collision. It's for the elements' mean masses, and leaves out electronic stopping.", "values": [{"energy_eV": 100, "area_Å²": {"r²SCAN": 5.08, "LDA": 5.02, "PBE0": 5.08, "ωB97M-V": 5.09, "MP2": 5.1, "CCSD(T)": 5.12, "ZBL": 6.68, "Kr–C": 5.23, "Molière": 5.54}, "formulas'_errors_in_%_of_r²SCAN's_area": {"ZBL": 31.6, "Kr–C": 3.0, "Molière": 9.1}, "nuclear_stopping": {"Re on Os": {"energy_in_the_laboratory_eV": 198, "eV_Å²": {"r²SCAN": 502.0, "ZBL": 661.0}}, "Os on Re": {"energy_in_the_laboratory_eV": 202, "eV_Å²": {"r²SCAN": 513.0, "ZBL": 675.0}}}}, {"energy_eV": 300, "area_Å²": {"r²SCAN": 3.53, "LDA": 3.52, "PBE0": 3.53, "ωB97M-V": 3.54, "ZBL": 4.32, "Kr–C": 3.57, "Molière": 3.91}, "formulas'_errors_in_%_of_r²SCAN's_area": {"ZBL": 22.3, "Kr–C": 1.1, "Molière": 10.5}, "nuclear_stopping": {"Re on Os": {"energy_in_the_laboratory_eV": 594, "eV_Å²": {"r²SCAN": 1050.0, "ZBL": 1280.0}}, "Os on Re": {"energy_in_the_laboratory_eV": 606, "eV_Å²": {"r²SCAN": 1070.0, "ZBL": 1310.0}}}}, {"energy_eV": 1000, "area_Å²": {"r²SCAN": 2.17, "LDA": 2.16, "PBE0": 2.17, "ωB97M-V": 2.17, "ZBL": 2.56, "Kr–C": 2.19, "Molière": 2.49}, "formulas'_errors_in_%_of_r²SCAN's_area": {"ZBL": 17.8, "Kr–C": 0.9, "Molière": 14.8}, "nuclear_stopping": {"Re on Os": {"energy_in_the_laboratory_eV": 1979, "eV_Å²": {"r²SCAN": 2150.0, "ZBL": 2530.0}}, "Os on Re": {"energy_in_the_laboratory_eV": 2022, "eV_Å²": {"r²SCAN": 2190.0, "ZBL": 2580.0}}}}, {"energy_eV": 3000, "area_Å²": {"r²SCAN": 1.29, "LDA": 1.28, "PBE0": 1.29, "ωB97M-V": 1.29, "ZBL": 1.49, "Kr–C": 1.29, "Molière": 1.52}, "formulas'_errors_in_%_of_r²SCAN's_area": {"ZBL": 15.4, "Kr–C": 0.5, "Molière": 18.1}, "nuclear_stopping": {"Re on Os": {"energy_in_the_laboratory_eV": 5937, "eV_Å²": {"r²SCAN": 3820.0, "ZBL": 4410.0}}, "Os on Re": {"energy_in_the_laboratory_eV": 6065, "eV_Å²": {"r²SCAN": 3900.0, "ZBL": 4500.0}}}}]}, "electronic_states": {"about": "In r²SCAN. The screening is the energy as a share of the bare nuclei's repulsion. The spin is the excess of electrons with one spin over those with the other, or 2S. Where S² is well over S(S + 1), the determinant mixes several spin states, and its spin needn't be the true ground state's. Other methods' spins are given where their lowest configuration's differs. A dipole is positive if the second atom's end is. The next configuration's energy is over the lowest's, and is given only where one that was run lies within 1 eV. It has to differ in its numbers of σ, π, δ or φ electrons, or of doubly filled orbitals.", "values": [{"distance_Å": 0.45, "screening": 0.0412, "electrons": "49 σ, 64 π, 30 δ, 8 φ", "spin": 3, "S²": 3.76, "highest_filled_level_eV": -3.62, "dipole_D": -0.35, "spin_in_other_methods": {"Hartree–Fock": 1}, "next_configuration_eV": 0.8, "starts_tried": 17}, {"distance_Å": 0.5, "screening": 0.0322, "electrons": "50 σ, 64 π, 29 δ, 8 φ", "spin": 1, "S²": 0.76, "highest_filled_level_eV": -3.01, "dipole_D": -0.25, "next_configuration_eV": 0.88, "starts_tried": 19}, {"distance_Å": 0.6, "screening": 0.0195, "electrons": "51 σ, 64 π, 28 δ, 8 φ", "spin": 1, "S²": 0.75, "highest_filled_level_eV": -4.1, "dipole_D": -0.89, "next_configuration_eV": 0.27, "starts_tried": 22}, {"distance_Å": 0.7, "screening": 0.0123, "electrons": "52 σ, 63 π, 28 δ, 8 φ", "spin": 3, "S²": 3.76, "highest_filled_level_eV": -4.52, "dipole_D": 0.02, "next_configuration_eV": 0.38, "starts_tried": 30}, {"distance_Å": 0.8, "screening": 0.00801, "electrons": "53 σ, 62 π, 28 δ, 8 φ", "spin": 3, "S²": 3.76, "highest_filled_level_eV": -4.67, "dipole_D": -1.55, "spin_in_other_methods": {"Hartree–Fock": 5}, "next_configuration_eV": 0.07, "starts_tried": 30}, {"distance_Å": 0.9, "screening": 0.00525, "electrons": "53 σ, 62 π, 28 δ, 8 φ", "spin": 3, "S²": 3.76, "highest_filled_level_eV": -4.82, "dipole_D": -0.92, "spin_in_other_methods": {"Hartree–Fock": 5}, "next_configuration_eV": 0.34, "starts_tried": 22}, {"distance_Å": 1.0, "screening": 0.00346, "electrons": "53 σ, 62 π, 28 δ, 8 φ", "spin": 3, "S²": 3.76, "highest_filled_level_eV": -4.93, "dipole_D": -0.74, "spin_in_other_methods": {"Hartree–Fock": 5}, "next_configuration_eV": 0.05, "starts_tried": 21}, {"distance_Å": 1.1, "screening": 0.00228, "electrons": "53 σ, 61 π, 29 δ, 8 φ", "spin": 3, "S²": 3.76, "highest_filled_level_eV": -4.48, "dipole_D": -0.64, "spin_in_other_methods": {"Hartree–Fock": 5}, "next_configuration_eV": 0.03, "starts_tried": 28}, {"distance_Å": 1.2, "screening": 0.00148, "electrons": "53 σ, 61 π, 29 δ, 8 φ", "spin": 3, "S²": 3.76, "highest_filled_level_eV": -4.18, "dipole_D": -0.55, "spin_in_other_methods": {"Hartree–Fock": 5}, "next_configuration_eV": 0.01, "starts_tried": 42}, {"distance_Å": 1.3, "screening": 0.000932, "electrons": "53 σ, 60 π, 30 δ, 8 φ", "spin": 3, "S²": 3.76, "highest_filled_level_eV": -3.45, "dipole_D": -0.42, "next_configuration_eV": 0.52, "starts_tried": 43}, {"distance_Å": 1.4, "screening": 0.000558, "electrons": "53 σ, 60 π, 30 δ, 8 φ", "spin": 3, "S²": 3.76, "highest_filled_level_eV": -3.66, "dipole_D": -0.35, "next_configuration_eV": 0.71, "starts_tried": 42}, {"distance_Å": 1.5, "screening": 0.000307, "electrons": "53 σ, 60 π, 30 δ, 8 φ", "spin": 3, "S²": 3.77, "highest_filled_level_eV": -3.83, "dipole_D": -0.35, "next_configuration_eV": 0.77, "starts_tried": 37}, {"distance_Å": 1.6, "screening": 0.000141, "electrons": "53 σ, 60 π, 30 δ, 8 φ", "spin": 3, "S²": 3.77, "highest_filled_level_eV": -4.0, "dipole_D": -0.41, "spin_in_other_methods": {"MP2": 1}, "next_configuration_eV": 0.81, "starts_tried": 32}, {"distance_Å": 1.8, "screening": -3.38e-05, "electrons": "53 σ, 60 π, 30 δ, 8 φ", "spin": 3, "S²": 3.78, "highest_filled_level_eV": -4.3, "dipole_D": -0.64, "spin_in_other_methods": {"MP2": 1}, "next_configuration_eV": 0.85, "starts_tried": 35}, {"distance_Å": 2.0, "screening": -8.9e-05, "electrons": "53 σ, 60 π, 30 δ, 8 φ", "spin": 3, "S²": 3.79, "highest_filled_level_eV": -4.52, "dipole_D": -0.92, "spin_in_other_methods": {"MP2": 1}, "next_configuration_eV": 0.68, "starts_tried": 40}]}, "convergence_with_the_basis": [{"distance_Å": 0.6, "r²SCAN_eV": {"double_zeta": 2688.0, "triple_zeta": 2660.9, "quadruple_zeta": 2654.4}, "triple_over_quadruple_in_%": 0.2}, {"distance_Å": 1.0, "r²SCAN_eV": {"double_zeta": 289.4, "triple_zeta": 283.8, "quadruple_zeta": 280.2}, "triple_over_quadruple_in_%": 1.3}, {"distance_Å": 1.4, "r²SCAN_eV": {"double_zeta": 33.9, "triple_zeta": 32.73, "quadruple_zeta": 32.13}, "triple_over_quadruple_in_%": 1.8}, {"distance_Å": 1.6, "r²SCAN_eV": {"double_zeta": 7.847, "triple_zeta": 7.211, "quadruple_zeta": 7.012}, "triple_over_quadruple_in_%": 2.8}], "against_VASP": {"about": "How close VASP's PAW files can come. These are other runs than those above: r²SCAN without spin and with Fermi smearing of 0.3 eV, for the pair and its atoms, so that both codes treat spin and occupations alike. The values are free energies. VASP had its PBE-made files, a cubic box of 11 Å and the stated cutoff. Its error is against PySCF with all electrons, and includes those of its frozen cores, its overlapping spheres, its cutoff and its box, and that of PySCF's basis. The box's reached 3.5% in tests with Cs, at 3 eV. VASP's error is given as a percentage only where the all-electron repulsion is over 3 eV. A null is a run that didn't converge or finish, as VASP's may not where its spheres overlap far.", "values": [{"distance_Å": 1.2, "all_electrons_eV": 96.16, "VASP_eV": {"Re and Os at 400 eV": 30.96, "Re_pv and Os_pv at 400 eV": 120.4, "Re_sv_GW and Os_sv_GW at 900 eV": 105.3}, "error_in_%": {"Re and Os at 400 eV": -67.8, "Re_pv and Os_pv at 400 eV": 25.2, "Re_sv_GW and Os_sv_GW at 900 eV": 9.5}}, {"distance_Å": 1.3, "all_electrons_eV": 53.98, "VASP_eV": {"Re and Os at 400 eV": 17.09, "Re_pv and Os_pv at 400 eV": 71.22, "Re_sv_GW and Os_sv_GW at 900 eV": 59.76}, "error_in_%": {"Re and Os at 400 eV": -68.3, "Re_pv and Os_pv at 400 eV": 31.9, "Re_sv_GW and Os_sv_GW at 900 eV": 10.7}}, {"distance_Å": 1.4, "all_electrons_eV": 28.02, "VASP_eV": {"Re and Os at 400 eV": 8.205, "Re_pv and Os_pv at 400 eV": 39.14, "Re_sv_GW and Os_sv_GW at 900 eV": 31.2}, "error_in_%": {"Re and Os at 400 eV": -70.7, "Re_pv and Os_pv at 400 eV": 39.6, "Re_sv_GW and Os_sv_GW at 900 eV": 11.3}}, {"distance_Å": 1.5, "all_electrons_eV": 12.17, "VASP_eV": {"Re and Os at 400 eV": 1.812, "Re_pv and Os_pv at 400 eV": 18.9, "Re_sv_GW and Os_sv_GW at 900 eV": 13.82}, "error_in_%": {"Re and Os at 400 eV": -85.1, "Re_pv and Os_pv at 400 eV": 55.4, "Re_sv_GW and Os_sv_GW at 900 eV": 13.6}}, {"distance_Å": 1.6, "all_electrons_eV": 2.62, "VASP_eV": {"Re and Os at 400 eV": -2.665, "Re_pv and Os_pv at 400 eV": 6.509, "Re_sv_GW and Os_sv_GW at 900 eV": 3.462}}, {"distance_Å": 1.8, "all_electrons_eV": -6.09, "VASP_eV": {"Re and Os at 400 eV": -7.387, "Re_pv and Os_pv at 400 eV": -4.939, "Re_sv_GW and Os_sv_GW at 900 eV": -5.888}}, {"distance_Å": 2.0, "all_electrons_eV": -8.202, "VASP_eV": {"Re and Os at 400 eV": -8.521, "Re_pv and Os_pv at 400 eV": -7.846, "Re_sv_GW and Os_sv_GW at 900 eV": -8.155}}, {"distance_Å": 2.2, "all_electrons_eV": -7.771, "VASP_eV": {"Re and Os at 400 eV": -7.809, "Re_pv and Os_pv at 400 eV": -7.628, "Re_sv_GW and Os_sv_GW at 900 eV": -7.749}}, {"distance_Å": 2.4, "all_electrons_eV": null, "VASP_eV": {"Re and Os at 400 eV": -6.471, "Re_pv and Os_pv at 400 eV": -6.437, "Re_sv_GW and Os_sv_GW at 900 eV": -6.488}}]}, "notes_on_the_results": {"doubts": ["At 1.8, 2 Å a coupled-cluster amplitude is over 0.25, so one determinant describes the pair poorly, and MP2 and CCSD(T) are less sure there.", "At 1.5, 1.6, 1.8 Å MP2 is over 1.5 eV and over 10% from CCSD(T), so its second order isn't enough there."]}, "run_times": ["a free atom's levels in PySCF, in r²SCAN and then Hartree–Fock, to choose its frozen core, 2 runs (1 atoms): 19 to 20 s each on 16 vCPUs (AMD EPYC).", "all-electron runs of a free atom in PySCF: a search of its configurations in r²SCAN, and then LDA, PBE0, ωB97M-V, Hartree–Fock, MP2 and CCSD(T), 2 runs (1 atoms): 161 to 340 s each on 16 vCPUs (AMD EPYC, Intel Xeon).", "all-electron runs of the pair at each distance in PySCF: a search of its configurations in r²SCAN, and then LDA, PBE0, ωB97M-V, Hartree–Fock, MP2 and CCSD(T) (2 atoms): 24,571 s on 32 vCPUs (AMD EPYC).", "a search of the pair's configurations, in all-electron Hartree–Fock in PySCF (2 atoms): 7,019 s on 32 vCPUs (AMD EPYC).", "all-electron runs of a free atom in PySCF, from each high-spin filling of its s and d orbitals: r²SCAN, LDA, PBE0, ωB97M-V, Hartree–Fock, MP2 and CCSD(T), 2 runs (1 atoms): 150 to 631 s each on 16 vCPUs (AMD EPYC).", "all-electron r²SCAN single points without spin in PySCF, of the pair and its atoms (2 atoms): 947 s on 16 vCPUs (AMD EPYC)."]}